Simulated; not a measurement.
{"formula": "AgIn2Po3I", "space_group": "Cm", "property": "effective masses", "method": {"name": "r²SCAN+rVV10 without spin–orbit coupling or phonons, as the bare bands' conductivity masses, averaged over each edge's carriers at 300 K", "program": "The DFT code and BoltzTraP2 26.3.1", "known_error": "In our tests on two lead chalcogenides, of whose gaps spin–orbit coupling takes much, masses without it were about four times the measured ones or more."}, "notes": ["A carrier's mass is the harmonic mean over directions.", "The distance to the next band is the least at one k-point, among the states within 0.1 eV of the edge.", "The remaining notes are on the crystal's structure and ground state.", "Nearly all the compounds of Po from which the hull is built are copies of like elements' compounds, so a missing competing phase is likelier than usual.", "Without spin–orbit coupling, the gap in r²SCAN+rVV10 of a compound of Pb, Bi or Po can be far wider than the real one, as it is in PbTe and Bi₂Te₃.", "With spin–orbit coupling a gap in r²SCAN+rVV10 is usually too narrow, so it needn't be nearer the real one than the gap without."], "caution": "Some of these results are doubtful; see the notes after them.", "values": {"electron_mass_mₑ": 0.12, "electron_masses_by_direction_mₑ": {"along b": 0.096, "at 16° from [10−1]": 0.097, "at 18° from [101]": 0.22}, "electron_density_of_states_mass_mₑ": 0.11, "effective_density_of_conduction_states_at_300_K_per_cm3": 9.4e+17, "conduction_bottom_at": "Γ", "distance_to_the_next_conduction_band_eV": 0.65, "hole_mass_mₑ": 0.45, "hole_masses_by_direction_mₑ": {"along b": 0.17, "at 3° from c": 1.2, "at 3° from the normal to the bc plane": 24}, "hole_density_of_states_mass_mₑ": 1.4, "effective_density_of_valence_states_at_300_K_per_cm3": 4.2e+19, "valence_top_at": "Γ", "distance_to_the_next_valence_band_eV": 0.14}, "structure": {"cell": {"a": 14.958, "b": 4.553, "c": 8.01, "beta": 100.96}, "sites": [["Ag", "2a", 0, 0, 0], ["In", "2a", 0.2445, 0, 0.6882], ["In", "2a", 0.4842, 0, 0.4591], ["Po", "2a", 0.4383, 0, 0.7922], ["Po", "2a", 0.6806, 0, 0.467], ["Po", "2a", 0.9032, 0, 0.2662], ["I", "2a", 0.1902, 0, 0.0052]], "relaxed_in": "r²SCAN+rVV10", "starting_structure": "a guess, made by putting other elements into another crystal's structure, with its cell estimated from like compounds, by learned potentials and a fit to DFT's volumes"}, "ground_state": {"method": "r²SCAN+rVV10", "program": "dft", "energy_above_hull_meV_per_atom": 41, "magnetic_order": "none"}, "notes_on_the_results": {"notes": ["Spin–orbit coupling, which is left out, takes much of HSE06's gap, so the real masses may be far from these, and even several times lighter.", "With spin–orbit coupling HSE06 leaves little or no gap, so the real crystal may be a semimetal without these band edges."]}, "run_times": {"this_property": ["r²SCAN+rVV10 single point with band energies, 6 runs (7 atoms, 96 k-points): from 30 s (bands at 58 k-points) to 85 s (bands at 320 k-points) on 16 vCPUs (Intel Xeon), summing to 5.9 min.", "BoltzTraP2, band interpolation and Boltzmann transport (7 atoms, 3 bands, 649 irreducible k-points): 24 s on 4 vCPUs (AMD EPYC).", "Together these used 96 vCPU-minutes."]}}